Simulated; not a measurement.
{"formula": "Ba4Fe3MoO12", "space_group": "P4/mmm", "property": "refractive index and optical absorption", "method": {"name": "r²SCAN+U by independent particles, moved to HSE06's gap, without excitons, local fields, phonons or spin–orbit coupling", "program": "dft", "known_error": "We have no test on magnets, and in our tests on 54 other crystals with direct gaps over 1.2 eV, it missed the refractive index measured below the gap by 3% on average."}, "notes": ["HSE06 can hold up moments and open a false gap in a compound that is really a metal, as many with one d electron or a mixed valence are.", "The onsets share the error of HSE06's gap. In our tests on 44 magnetic insulators of 3d metals, HSE06 missed the measured gap, mostly an edge of absorption, by 0.7 eV on average, and was usually too wide.", "The remaining notes are on the crystal's structure and ground state.", "In our tests on oxides, the gap in r²SCAN with a U missed measured ones by 0.5 eV on average, and was about as often too wide as too narrow.", "r²SCAN+U can choose the wrong magnetic order, or give one to a crystal that really has none."], "caution": "Some of these results are doubtful; see the notes after them.", "structure": {"cell": {"a": 5.647, "c": 8.127}, "sites": [["Ba", "4i", 0, 0.5, 0.241], ["Fe", "1a", 0, 0, 0], ["Fe", "1b", 0, 0, 0.5], ["Fe", "1c", 0.5, 0.5, 0], ["Mo", "1d", 0.5, 0.5, 0.5], ["O", "2g", 0, 0, 0.2469], ["O", "2h", 0.5, 0.5, 0.266], ["O", "4j", 0.2603, 0.2603, 0], ["O", "4k", 0.2584, 0.2584, 0.5]], "relaxed_in": "r²SCAN+U (U = 2.5 eV on Fe and 2.7 eV on Mo)", "starting_structure": "a guess, made by putting other elements into another crystal's structure, and relaxing or resizing it with learned potentials"}, "values": {"refractive_index_at_long_wavelengths": 2.64, "electronic_permittivity": 6.98, "refractive_index_at_589_nm": 2.35, "refractive_index_at_589_nm_by_polarisation": {"across c": 2.28, "along c": 2.6}, "birefringence_at_long_wavelengths": 0.31, "birefringence_at_589_nm": 0.322, "abbe_number": null, "onset_of_direct_absorption_at_1_per_μm_eV": 1.41, "onset_above_band_gap_eV": 0.37, "onset_of_direct_absorption_at_10_per_μm_eV": 1.68, "direct_absorption_at_589_nm_per_μm": 19, "efficiency_of_an_ideal_solar_cell_0.5_μm_thick_by_direct_absorption_percent": 21.8}, "ground_state": {"method": "r²SCAN+U", "program": "dft", "energy_above_hull_meV_per_atom": 19, "magnetic_order": "ferrimagnetic"}, "notes_on_the_results": {"notes": ["Every transition is moved up by 0.70 eV, which makes the least direct gap 1.39 eV, as in HSE06. The band gap in HSE06 is 1.04 eV, and without phonons nothing is absorbed between the two. The calculated cell is nearly 4 copies of a smaller one, whose bands it folds together, so the least direct gap here may be an indirect gap of that smaller cell.", "The transition across r²SCAN+U's least direct gap, at R in this cell's folded zone, is weak: its Kane energy 2|p|²/m is 0.66 eV, as a mean over polarisations (0.99 across c and 0.00 along c). The first transition at that point whose mean Kane energy is 1 eV or more lies 0.33 eV higher.", "Some polarisation reaches 1 per μm at 1.40 eV, and at 1.69 eV all of them do, a spread of 0.29 eV. By axis, it is first reached at 1.40 eV across c and 1.69 eV along c.", "Up to 8 eV, the mean ε₂, smoothed by 0.1 eV, has peaks of 6.4 at 1.8 eV, 6.4 at 4.2 eV and 2.0 at 6.5 eV.", "Light of 589 nm lies above the direct gap, so the index there is the real part of a complex one, which we haven't tested and which can change fast with the wavelength. The mean index doesn't rise from 656 nm to 486, where it is 2.54 and 2.40, so it has no Abbe number.", "Sunlight (AM1.5G) offers 46.3 mA/cm² above the band gap of 1.04 eV, of which a film 500 nm thick on a mirror, with no reflection at its front, absorbs 32.1 by direct transitions. With only the radiative loss of a perfect absorber with that gap, a film's efficiency would be 21.8%. That is as uncertain as the absorption near the edge.", "The shift exceeds the gap that it corrects, so the strength of the absorption near the edge is uncertain. Where that absorption is strong, the index is uncertain too, even at long wavelengths. In a magnet one shift for all transitions is crude, and those within an ion's own shell, which colour many such crystals, are missing."]}, "run_times": {"this_property": ["HSE06 single point with band energies (20 atoms, 32 k-points, bands at 2 k-points, spin-polarised): 61 s on 16 vCPUs (Intel Xeon).", "r²SCAN+U single point with independent-particle optics (20 atoms, 150 k-points, 75-point k-mesh for the optics, 187 bands, k·p interpolation between the k-points, spin-polarised): 58 s on 16 vCPUs (Intel Xeon).", "r²SCAN+U single point with independent-particle optics (20 atoms, 150 k-points, 1 k-point for the optics, 66 empty bands, spin-polarised): 29 s on 16 vCPUs (Intel Xeon).", "Together these used 39 vCPU-minutes."]}}